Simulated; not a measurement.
{"formula": "RbK2PtO2", "space_group": "Pnnm", "property": "electric field gradients and quadrupole couplings", "method": {"name": "r²SCAN", "program": "dft", "known_error": "In our tests on 74 crystals, none a known magnet or with a U, 83 quadrupole couplings lay typically 10% from the measured ones, but small ones can be far off, and in four salts with nearly degenerate d orbitals Fe's Mössbauer splittings were mostly 1.6 to 3 times too large."}, "notes": ["The gradients are for atoms at rest. Vzz is the tensor's principal value of largest size. A coupling is the size of eQVzz/h, for the isotope's tabulated quadrupole moment Q (Stone, IAEA, INDC(NDS)-0833, 2021).", "Spin–orbit coupling is left out, which can move the gradients at and beside Pt. In our tests it moved some heavy elements' by next to nothing, and Bi's in Bi₂Se₃ by over half.", "The gradients are those of the magnetic state, whose order, uneven filling of the orbitals or slight distortion can give a site a gradient or an asymmetry that the structure's symmetry forbids. Where it makes a site's atoms differ, the largest is given. An NQR line leaves out the hyperfine field of that order, which would split it.", "The remaining notes are on the crystal's structure and ground state.", "The magnetic orders were compared without spin–orbit coupling, which is strong on Pt, and can change which is lowest.", "r²SCAN can choose the wrong magnetic order, or give one to a crystal that really has none."], "caution": "The crystal's structure or ground state is in some doubt; see the notes after the results.", "values": {"sites": {"Rb": {"Vzz_1e21_V_per_m2": 11.1, "asymmetry": 0.37, "isotope": "87Rb", "quadrupole_coupling_size_MHz": 35.9, "highest_NQR_line_MHz": 18.4}, "K": {"Vzz_1e21_V_per_m2": 3.49, "asymmetry": 0.07, "Vzz_axis": "at 78° to its shortest bond (to O)", "isotope": "39K", "quadrupole_coupling_size_MHz": 5.09, "highest_NQR_line_MHz": 2.55}, "Pt": {"Vzz_1e21_V_per_m2": null}, "O": {"Vzz_1e21_V_per_m2": -8.7, "asymmetry": 0.05, "isotope": "17O", "quadrupole_coupling_size_MHz": 5.39, "highest_NQR_line_MHz": 1.62}}}, "structure": {"cell": {"a": 5.863, "b": 10.538, "c": 4.503}, "sites": [["Rb", "2a", 0, 0, 0], ["K", "4g", 0.4113, 0.2267, 0], ["Pt", "2c", 0, 0.5, 0], ["O", "4g", 0.2428, 0.6249, 0]], "relaxed_in": "r²SCAN", "starting_structure": "a calculated one from the Alexandria database"}, "ground_state": {"method": "r²SCAN", "program": "dft", "energy_above_hull_meV_per_atom": 0, "magnetic_order": "ferromagnetic", "kind_of_order_is_decided_in_this_method": false}, "notes_on_the_results": {"notes": ["In 10²¹ V/m², Vzz comes out as +54.6 (asymmetry 0.52) at Pt. That isn't given as a value, since it's what is left of large parts that cancel, on which our codes have disagreed.", "Among the atoms of K, Vzz lies along 2 different directions.", "The remaining notes are on the crystal's structure and ground state.", "The magnetic order is undecided, since the lowest states are too close to rank with confidence.", "The gap depends on the order: in r²SCAN and on the same k-points, another state, with opposed spins and no net moment, has a gap that is 0.11 eV wider.", "Without a U, the gap in r²SCAN of a compound with moments on an open d shell can be several times too narrow."]}, "run_times": {"this_property": ["r²SCAN single point with electric field gradients (12 atoms, 144 k-points, spin-polarised): 76 s on 4 vCPUs (Intel Xeon)."]}}